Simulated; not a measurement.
{"formula": "Ba2AuInTe5", "space_group": "Cmc2_1", "property": "plasma frequency and Fermi velocity", "method": {"name": "r²SCAN+rVV10", "program": "The DFT code and BoltzTraP2 26.3.1", "known_error": "In our tests on 28 metals, its plasma frequencies missed the measured ones by 13% in the median and were mostly too high, most of all in the magnets Fe and FeSn, at 1.7 and 2.6 times the measured."}, "notes": ["BoltzTraP2 interpolated the bands from 1104 irreducible k-points. The sums over the Fermi surface are at 300 K, without spin–orbit coupling. The plasma frequency is Drude's, unscreened. All electrons are taken to have one mean free path λ, which isn't calculated. Correlations that make electrons heavier are left out."], "caution": "Some of these results are doubtful; see the notes after them.", "structure": {"cell": {"a": 4.464, "b": 22.436, "c": 12.755}, "sites": [["Ba", "4a", 0, 0.0548, 0], ["Ba", "4a", 0, 0.1706, 0.3538], ["Au", "4a", 0, 0.1966, 0.7987], ["In", "4a", 0, 0.4119, 0.1466], ["Te", "4a", 0, 0.0301, 0.7331], ["Te", "4a", 0, 0.2876, 0.1639], ["Te", "4a", 0, 0.3213, 0.4403], ["Te", "4a", 0, 0.3696, 0.6578], ["Te", "4a", 0, 0.4384, 0.9336]], "relaxed_in": "r²SCAN+rVV10", "starting_structure": "a calculated one from the Alexandria database"}, "values": {"plasma_frequency_eV": 0.86, "rms_fermi_velocity_1e5_m_per_s": 2.4, "resistivity_times_mean_free_path_1e-16_ohm_m2": 177, "lowest_plasma_frequency_eV": 0.17, "highest_plasma_frequency_eV": 1.4, "resistivity_times_mean_free_path_along_best_axis_1e-16_ohm_m2": 71.2, "resistivity_times_mean_free_path_along_worst_axis_1e-16_ohm_m2": null}, "ground_state": {"method": "r²SCAN+rVV10", "program": "dft", "energy_above_hull_meV_per_atom": 108, "magnetic_order": "none"}, "notes_on_the_results": {"notes": ["The plasma frequency is 1.40 eV along a, 0.48 along c and 0.17 along b, with a root mean square of 0.86. On their own k-mesh, these sums have 0.17 states per eV and atom at the Fermi level.", "The resistivity times λ is 71.2 × 10⁻¹⁶ Ω m² along a, 403 along c and 2500 along b, with a harmonic mean of 177. A product of over 999 isn't given as a value, since it is only rough, and the k-mesh's noise can make it far too low.", "A plasma frequency under 0.2 eV may be mostly the k-mesh's noise.", "In this method it has few carriers, whose number rests on a slight overlap of the bands, so these figures are only rough.", "The remaining notes are on the crystal's structure and ground state.", "The ground state's bands, in r²SCAN+rVV10, touch or overlap only slightly, and that functional can close a real gap."]}, "run_times": {"this_property": ["r²SCAN+rVV10 single point with band energies, 9 runs (18 atoms, 81 k-points): from 28 s (bands at 34 k-points) to 3.9 min (bands at 1,104 k-points) on 16 vCPUs, summing to 15 min.", "BoltzTraP2, band interpolation and Boltzmann transport, 5 runs (18 atoms, 4 bands): from 2 s (34 irreducible k-points) to 7 s (1,104 irreducible k-points) on 4 vCPUs (AMD EPYC), summing to 16 s.", "Together these used 4.1 vCPU-hours."]}}